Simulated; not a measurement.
{"formula": "Rb5Cr2S6", "space_group": "C2/c", "property": "magnetic ordering temperature, exchange couplings and magnons", "method": {"name": "r²SCAN+rVV10 fit to collinear orders' energies, with a classical Monte Carlo", "program": "The DFT code and UppASD 6.0.2", "known_error": "On insulators in our tests, it came within a quarter of the measured ordering temperature for 8 of 17, and was mostly too high."}, "notes": ["The Curie–Weiss temperature is much rougher than an ordering temperature, and can have the wrong sign where couplings compete.", "With the same couplings, quantum spins S would have mean-field and Curie–Weiss temperatures (S + 1)/S times as large as these classical ones.", "For Cr, Mn, Fe and Ni, r²SCAN's couplings are about 1.2 to 2.2 times too strong (judging by Alaei et al., arXiv:2504.15764). Classical spins order too low, which partly hides that in the temperature.", "The remaining notes are on the crystal's structure and ground state.", "r²SCAN+rVV10 can choose the wrong magnetic order, or give one to a crystal that really has none."], "caution": "Some of these results are doubtful; see the notes after them.", "structure": {"cell": {"a": 12.637, "b": 7.878, "c": 17.184, "beta": 101.59}, "sites": [["Rb", "4e", 0, 0.1136, 0.25], ["Rb", "8f", 0.0573, 0.2409, 0.9978], ["Rb", "8f", 0.1608, 0.4234, 0.7201], ["Cr", "8f", 0.2284, 0.3576, 0.4283], ["S", "8f", 0.0671, 0.4422, 0.3724], ["S", "8f", 0.148, 0.0533, 0.6355], ["S", "8f", 0.2259, 0.0718, 0.4391]], "relaxed_in": "r²SCAN+rVV10", "starting_structure": "a calculated one from the Alexandria database"}, "values": {"curie_temperature_K": null}, "ground_state": {"method": "r²SCAN+rVV10", "program": "dft", "energy_above_hull_meV_per_atom": 68, "magnetic_order": "ferromagnetic"}, "notes_on_the_results": {"notes": ["The fit is too poor for any of the figures below to be given as a value. Such a misfit comes from couplings of more than two spins, from orbitals that are filled differently in different orders, or from longer couplings than could be fitted.", "The couplings are from the energies of collinear orders, with the relaxed crystal held. 13 runs were made, in cells of up to 52 atoms, of which 1 is left out, for moments that changed their sizes or directions. The k-meshes have 12 to 24 points.", "They are fitted to E = −Σ J e·e over pairs of unit vectors, so a positive J favours parallel spins. There are 7 couplings, out to 7.4 Å, which take in those of longer bonds. Of the couplings, 6 are too small to tell from none, and taken as none. The fit misses the energies by 11 meV per spin, where those energies span 83 meV per spin. The spins are Cr 2.5 μB, by the orders' net moments.", "The chief couplings in meV, each with the first atom's number of such neighbours: Cr–Cr +61.1 (1 at 2.95 Å).", "All of one atom's couplings add up to: Cr +61.1 meV.", "In the model this order is stable against every small turn, so no spiral, canting or other order lies lower.", "In a classical Monte Carlo (UppASD) it is disordered even at a twenty-fifth of the 236 K of mean field, so no ordering temperature or magnons are given. Its couplings of over a twentieth of the strongest join the spins only into small groups. The Curie–Weiss temperature is +236 K for these classical spins.", "The remaining notes are on the crystal's structure and ground state.", "Calculated moments can open a gap as narrow as this crystal's in one that is really a metal, as r²SCAN's do in TaSe₂, though a real gap may also be wider."]}, "run_times": {"this_property": ["r²SCAN+rVV10 single point, 13 runs (spin-polarised): from 19 s (26 atoms, 24 k-points) to 2.9 min (52 atoms, 16 k-points) on 16 vCPUs (Intel Xeon), summing to 14 min.", "UppASD, classical Heisenberg Monte Carlo temperature scan with the model's ground state and spin waves (4 spins and 2 couplings per cell, supercells of some thousands of spins): 8 s on 16 vCPUs (AMD EPYC).", "Together these used 3.8 vCPU-hours."]}}